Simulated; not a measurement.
{"formula": "ScRh2Al", "space_group": "P4/mmm", "property": "optical response and colour of a metal", "method": {"name": "r²SCAN", "program": "dft", "known_error": "In our tests on 21 metals, its reflectance near 633 nm missed the measured one by 4 percentage points in the median, but by 19 to 28 in copper, TiN and AuAl₂, and in an earlier test by 38 in VN."}, "notes": ["The spectrum is that of independent particles, without local fields or spin–orbit coupling. The free electrons' damping isn't calculated, but taken as 0.1 eV. The transitions between bands are smeared by 0.1 eV, and their lifetimes, which would smooth peaks and dips, are left out.", "A reflectance is a flat surface's at normal incidence, and the colour is that of its mirror reflection in daylight. They and ε are means over polarisations. The film is free-standing and has that mean ε, and the sunlight is AM1.5G. The sphere is far smaller than the wavelength, and a value for a range is a mean over photon energy.", "The lowest plasmon is taken as the first energy at which ε₁ rises through zero with an ε₂ under 2, or under 5 if that zero is sharp. The strongest peak of energy loss can lie far higher. Over 8 eV ε₁ often grazes zero, so the plasmon can be many eV wide, and another zero could have counted. Its energy hasn't been tested against measurement."], "values": {"unscreened_plasma_energy_of_free_electrons_eV": 3.02, "least_unscreened_plasma_energy_over_polarisations_eV": 2.54, "polarisation_of_plasmon_and_onset": "along c", "lowest_plasmon_eV": 15.3, "interband_onset_eV": null, "reflectance_percent": {"450 nm": 47, "550 nm": 47, "633 nm": 50, "650 nm": 51}, "permittivity_at_633_nm": {"ε1": 1.3, "ε2": 18}, "interband_ε2": {"0.5 eV": 65, "0.75 eV": 60, "1 eV": 39, "1.25 eV": 25, "1.5 eV": 20, "2 eV": 17, "3 eV": 12, "5 eV": 15}, "colour_CIELAB": {"L*": 75, "a*": 1, "b*": 0, "C*": 1}, "sunlight_absorbed_by_an_opaque_piece_percent": 45, "daylight_through_a_10_nm_film_percent": 28, "width_of_hyperbolic_range_eV": 0.0, "absorption_of_a_small_sphere_in_water_um2_per_um3": {"400 to 700 nm": 16, "700 to 1350 nm": 6.2}, "mean_interband_ε2_from_800_to_2500_nm": 40}, "structure": {"cell": {"a": 4.31, "c": 3.181}, "sites": [["Sc", "1a", 0, 0, 0], ["Rh", "2e", 0, 0.5, 0.5], ["Al", "1c", 0.5, 0.5, 0]], "relaxed_in": "r²SCAN", "starting_structure": "a calculated one from the Open Quantum Materials Database"}, "ground_state": {"method": "r²SCAN", "program": "dft", "energy_above_hull_meV_per_atom": 23, "magnetic_order": "none"}, "notes_on_the_results": {"notes": ["The free electrons' plasma energy is 3.02 eV (2.5 across c and 3.8 along c). The plasmon is given for light polarised along c, where the crystal conducts best. That polarisation's ε₁ first rises through zero at 1.45 eV, but with an ε₂ of 11 that is too damped to count as a plasmon. The lowest zero that is sharp, or has little loss, is the plasmon at 15.30 eV.", "Up to 8 eV, the mean ε₂ of the transitions between bands has local peaks of 66 at 0.5 eV and 15 at 4.6 eV. For light polarised along c, the ε₂ of the transitions between bands is already over 1 at 0.3 eV, the lowest energy that is looked at, so no onset is given. A clear window, in which it stays under 1 just above the plasmon, is looked for only where the plasmon lies under 5 eV.", "At 633 nm, by axis, ε is 0.81 + 20i across c and 2.4 + 13i along c. Depending on the polarisation, it reflects 53% across c and 43% along c, a contrast of 10 points.", "Between 0.5 and 5 eV, a small sphere of it in water absorbs with its most prominent peak at 3.48 eV, where its cross-section for each volume is 28 μm² per μm³ and ε is 3.0 + 8.0i for the polarisation that absorbs most. By 5 eV that cross-section has risen further, to 34. The sphere's plasmon needs ε₁ near −3.5 and a small ε₂.", "From 0.3 eV, the lowest energy that is looked at, to 0.90 eV, ε₁ is negative for one polarisation and positive for another, and that is the widest of several such stretches. But to count as hyperbolic it has to be larger in size than ε₂ in both, and no such range is 0.05 eV wide. Within that stretch it comes nearest at 0.55 eV, where ε is 47 + 59i across c and −67 + 82i along c.", "The remaining notes are on the crystal's structure and ground state.", "The crystal lies 23 meV per atom above another structure of this formula, one from the Materials Project in space group Fm-3m."]}, "run_times": {"this_property": ["r²SCAN single point with independent-particle optics (4 atoms, 980 k-points, 490-point k-mesh for the optics, 59 bands, k·p interpolation between the k-points): 29 s on 4 vCPUs (AMD EPYC)."]}}